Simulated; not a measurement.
{"formula": "BaNpVO6", "space_group": "P312", "property": "magnetic ground state among collinear orders", "method": {"name": "r²SCAN", "program": "dft", "known_error": "On compounds of Ce, Yb and the actinides in our tests, it told rightly whether a magnet has a net moment or is an antiferromagnet in 29 of 41, and gave moments to 30 of 43 that have no magnetic order."}, "notes": ["The moments are spins alone, and a site's is that within a sphere whose radius is about 0.4 of its atom's shortest bond.", "The values with spin–orbit coupling rest on a further run, with no atom moved and the spins started along c. All the others leave it out. A small change in an actinide's spin doesn't show that the coupling matters little.", "A partly filled 5f shell has several states in r²SCAN, and a calculation can end in one that is up to 0.1 eV per atom above the lowest, with another gap and another ranking of the magnetic orders.", "The moments on neptunium are the spins alone, without the orbital moment, which opposes the spin and is usually as large or larger. The real moments on neptunium, and their order, may be quite different, or they may vanish.", "r²SCAN puts the filled 5f levels of neptunium too high and the empty ones too low, so the real gap may be much wider than r²SCAN's, as it was by 1.5 to 2 eV in our tests of three dioxides."], "caution": "Some of these results are doubtful; see the notes after them.", "values": {"magnetic_order": "ferromagnetic", "kind_of_order_is_decided_in_this_method": false, "net_moment_μB_per_formula_unit": 2.0, "magnetisation_T": 0.16, "site_moments_μB": {"Np": 1.2, "V": 0.69, "O": -0.06}, "with_spin_orbit": {"sizes_of_spin_moments_μB": {"Np": 1.1, "V": 0.69}, "net_spin_moment_μB_per_formula_unit": 1.92}, "without_it_on_the_same_k_points": {"sizes_of_spin_moments_μB": {"Np": 1.2, "V": 0.69}, "net_spin_moment_μB_per_formula_unit": 2.0}, "list_of_orders": [{"order": "parallel spins", "energy_meV_per_magnetic_atom": 0}, {"order": "spins opposed in none of the Np–V pairs at 3.10 Å, all of the Np–Np pairs at 5.70 Å and none of the Np–V pairs at 6.20 Å", "energy_meV_per_magnetic_atom": 0.0}, {"order": "spins opposed in 1/3 of the Np–V pairs at 3.10 Å, none of the Np–Np pairs at 5.70 Å and 2/3 of the Np–V pairs at 6.20 Å", "energy_meV_per_magnetic_atom": 15.0}, {"order": "Np opposed to V (spins opposed in all of the Np–V pairs at 3.10 Å, none of the Np–Np pairs at 5.70 Å and all of the Np–V pairs at 6.20 Å) (0.8 μB on Np)", "energy_meV_per_magnetic_atom": 45}]}, "structure": {"cell": {"a": 5.37, "c": 5.704}, "sites": [["Ba", "1a", 0, 0, 0], ["Np", "1d", "1/3", "2/3", 0.5], ["V", "1f", "2/3", "1/3", 0.5], ["O", "6l", 0.3897, 0.0187, 0.3101]], "relaxed_in": "r²SCAN", "starting_structure": "a calculated one from the Alexandria database"}, "ground_state": {"method": "r²SCAN", "program": "dft", "energy_above_hull_meV_per_atom": 135}, "notes_on_the_results": {"notes": ["By their coarse meshes of k-points, the list's energies can be several meV off.", "The magnetic order is undecided, since the lowest states are too close to rank with confidence. One of them has opposed spins and no net moment, and the values are for another.", "This is the lowest state found from ten collinear starts. The list's distances and energies, per Np or V atom, are from rougher runs with fewer k-points, on the structure relaxed from parallel spins. With the full k-points, and relaxed only where that promised a gain, the best other state lies within 0.1 meV per Np or V atom of it. The gap depends on the order: in r²SCAN and on the same k-points, another state, with opposed spins and no net moment, has a gap that is 0.09 eV wider. The list leaves out further states, from +15.3 up."]}}